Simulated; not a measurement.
{"material": "amorphous SiO₂/largely crystalline HfO₂ with an oxide layer of 50% Al and 50% Mg, at 3.6×10¹⁴ cations/cm²", "family": "thinner and thicker dipole layers between amorphous silica and largely crystalline hafnia", "design": {"dopant": "Mg", "codopant": "Al", "share": 50, "cations": 4}, "added_cations_1e14_per_cm2": {"Al": 1.81, "Mg": 1.81}, "method": "Learned potentials made this structure. NEP89 quenched the two films, and PET-MAD relaxed them, and then, with every mass set to 25 u, melted the middle of the stack at 5000 K, held it at 3200 K for 4.5 ps, cooled it to 1400 K in 9 ps and then to 100 K, and relaxed it. r²SCAN at 500 eV (PAW, Γ point, dipole correction) then relaxed it for up to 12 steps, towards 0.12 eV/Å. Atoms tagged 0 stayed where the potentials put them, and those tagged 2 moved as one body. The undoped stacks' and crystalline oxides' values were calculated beforehand in the DFT code, with the same PAW files. A threshold shift is the vacuum step of a blank, which is the same stack with a layer of HfO₂, less this stack's. The blank's layer has as many cations as this one. What HSE06 adds to the blank is taken from a blank with eight. No cell was tested for whether bonds still join the silica to the hafnia.", "check_against_measurements": "At this dose the method failed its check. With La, Al and Y, mean shifts from the blank were 0.165 V off, where predicting no shift gives 0.166, though the three came out in the measured order. From the stack with no layer, which wasn't the check's zero, they were 0.05 V off. The measured values were interpolated or scaled from other doses, and the other elements and quantities are unchecked at this one. Measured with Al alone, in other stacks: +40 mV for each 10¹⁴/cm² (Suarez-Segovia et al., IEEE Electron Device Letters), and +0.12 V for 0.56 nm of its oxide (Zheng et al., IEEE Transactions on Electron Devices, 2022). Measured with Mg alone, in other stacks: −0.2 V (Ritzenthaler et al., ICICDT 2015) and −0.5 V (Sato et al., VLSI Symposium 2008), both at unknown doses.", "limits": "There is no silicon channel, gate metal or fixed charge, and the layer was put at the interface by hand. The potentials have no explicit long-range electrostatics. PET-MAD's energies favour large dipoles more than r²SCAN's do, so it probably exaggerates differences between layers. The slab's free faces can set its gap. The melt's height is fixed by an assumed volume for each oxide, which the added thickness mostly repeats.", "note": "This is one small glass. Its step scatters from glass to glass by 0.6 to 1.2 V, depending on the layer, so only the mean of many is a prediction. A state's shares are as the DFT code divides it among the atoms, and another division would give other shares.", "zero_of_the_shifts": "The blank only adds HfO₂ to HfO₂, which should shift nothing, yet its vacuum step lies 0.21 ± 0.05 V from that of the stack with no layer, for an unknown cause. So the zero of these shifts is unsure by about that much, and those from the blank were mostly more negative than the measured ones. This layer's mean shift is negative from the blank and positive from the stack with no layer, so the calculation doesn't show which way it moves a threshold.", "threshold_shift_of_all_cells_V": {"mean": -0.054, "standard_error": 0.075, "cells": 126, "mean_from_the_stack_with_no_layer": 0.156}, "r2SCAN": {"vacuum_step_hafnia_less_silica_eV": -0.732, "slab_gap_eV": 4.315, "highest_filled_state_shares": {"O": 0.95, "Si": 0.0, "Hf": 0.04, "Al": 0.0, "Mg": 0.0}, "lowest_empty_state_shares": {"O": 0.5, "Si": 0.03, "Hf": 0.42, "Al": 0.01, "Mg": 0.02}, "threshold_shift_V": -0.731, "largest_force_left_eV_per_angstrom": 0.108, "dopants": {"Al": {"effective_coordination_number": 3.96, "oxygen_bond_angstrom": 1.783, "share_of_its_oxygens_on_Si": 0.0, "share_of_its_oxygens_on_Hf": 1.0}, "Mg": {"effective_coordination_number": 3.9, "oxygen_bond_angstrom": 1.973, "share_of_its_oxygens_on_Si": 0.22, "share_of_its_oxygens_on_Hf": 0.89}}, "Si_O_Si_bridges": 45, "oxygens_on_one_Si": 6, "O_O_bonds": 0}, "structure_from_the_learned_potentials": {"cell_angstrom": [10.5, 10.5, 27.0], "elements": "O Si O Si O O Si Si O Si O Si O O O O Si O O O O Si Si O O O Si O O O O O Si O O O O Si O O O O Si O O Si Si Si O O O Si O O Si O O O O O O Si Si O O O O O Si Si Si Si O O O O O Hf O Hf O Hf O O O O Hf O O O Hf O O O Hf Hf O O O O O Hf O O O Hf O O O O O Hf Hf Hf Hf Hf Hf O O Hf O O O O Hf Hf O Hf O O Hf O Hf O O O O Hf Hf Hf O O O O Al Mg Al Mg O O O O O", "tags": "110001111000001110101000011001101010100010010100000011001001111111111100121211121111221212211211111221221222122112122122212212122222111122121211111111111", "positions_angstrom": [[1.482, 10.062, 12.731], [7.439, 3.797, 10.536], [5.775, 4.204, 5.335], [0.482, 7.724, 5.978], [7.397, 4.171, 7.345], [2.971, 3.357, 9.569], [5.609, 0.108, 10.566], [2.114, 7.251, 12.023], [6.681, 4.122, 11.927], [7.151, 4.893, 5.898], [1.87, 5.605, 8.214], [2.647, 4.184, 8.224], [4.549, 8.046, 6.236], [10.038, 4.964, 7.21], [6.974, 2.729, 9.435], [7.534, 5.211, 9.762], [6.453, 6.424, 9.584], [0.224, 9.252, 5.434], [7.409, 7.751, 9.644], [6.677, 8.81, 7.349], [4.889, 1.578, 10.377], [1.114, 0.074, 5.886], [10.056, 5.0, 5.578], [2.691, 8.866, 8.139], [0.391, 0.531, 7.255], [1.768, 5.741, 11.5], [3.711, 2.613, 10.788], [0.072, 7.45, 7.554], [1.223, 1.496, 5.105], [10.262, 6.033, 9.77], [0.168, 1.466, 11.791], [8.544, 4.627, 5.074], [2.851, 9.262, 9.719], [0.797, 4.043, 5.098], [2.718, 1.782, 11.742], [3.434, 2.932, 5.39], [6.802, 10.31, 9.477], [5.918, 7.465, 6.867], [4.088, 4.281, 7.488], [10.306, 6.548, 5.096], [3.398, 7.289, 13.002], [8.363, 1.619, 7.44], [0.286, 5.98, 8.234], [0.501, 3.707, 10.44], [2.669, 10.062, 5.94], [3.721, 6.186, 14.171], [9.507, 0.617, 8.062], [7.537, 9.067, 8.695], [5.611, 6.534, 8.159], [2.092, 7.518, 5.926], [8.942, 9.605, 8.167], [4.738, 3.371, 6.292], [8.732, 3.056, 11.21], [9.86, 1.41, 9.413], [7.131, 2.637, 7.829], [1.788, 3.089, 7.352], [9.879, 5.247, 12.434], [5.706, 2.26, 7.062], [6.842, 6.506, 5.93], [4.997, 5.43, 13.494], [4.389, 9.565, 10.164], [10.098, 2.389, 10.619], [5.286, 4.969, 11.987], [5.415, 6.156, 10.84], [4.18, 3.871, 11.666], [2.319, 8.058, 10.661], [6.291, 10.478, 12.022], [1.856, 0.002, 10.113], [1.582, 0.654, 11.598], [0.301, 5.205, 11.075], [1.808, 2.898, 5.714], [3.081, 8.616, 6.574], [2.429, 9.616, 15.12], [2.086, 9.0, 21.922], [8.979, 0.053, 18.21], [5.586, 8.998, 21.918], [4.322, 8.416, 17.514], [0.407, 6.611, 17.817], [9.168, 7.754, 17.778], [3.837, 2.601, 21.484], [3.564, 3.909, 16.59], [3.855, 2.355, 17.79], [7.366, 0.272, 16.134], [4.096, 6.622, 15.631], [3.839, 4.07, 20.093], [7.339, 4.069, 20.102], [7.357, 1.531, 17.817], [2.095, 6.557, 21.866], [1.916, 7.666, 17.319], [0.336, 4.073, 20.105], [7.336, 2.596, 21.488], [8.877, 9.621, 14.27], [5.945, 0.045, 18.297], [9.086, 6.556, 21.873], [3.728, 6.453, 17.616], [0.279, 1.112, 17.751], [3.933, 0.702, 16.659], [5.212, 10.349, 14.643], [2.101, 5.399, 18.359], [2.09, 3.749, 21.914], [7.341, 1.344, 19.902], [5.56, 9.609, 16.616], [3.845, 6.598, 19.908], [0.329, 1.347, 19.907], [0.314, 5.172, 16.353], [5.589, 5.188, 20.39], [0.334, 9.319, 20.108], [7.34, 6.597, 19.911], [2.258, 5.338, 14.328], [3.835, 9.318, 20.101], [9.085, 3.748, 21.922], [0.248, 5.874, 14.312], [1.947, 3.458, 15.423], [3.838, 7.85, 21.495], [8.837, 9.235, 16.427], [0.336, 7.852, 21.502], [9.087, 5.188, 20.398], [1.886, 0.104, 18.345], [5.588, 1.304, 21.854], [7.337, 7.849, 21.498], [3.836, 1.344, 19.902], [0.089, 10.322, 16.154], [7.339, 9.316, 20.104], [5.588, 6.554, 21.868], [7.169, 0.252, 13.843], [0.335, 2.6, 21.492], [6.997, 8.139, 16.486], [5.588, 10.432, 20.385], [0.339, 6.599, 19.916], [9.085, 9.0, 21.926], [2.085, 10.436, 20.391], [5.584, 3.746, 21.915], [7.445, 6.415, 17.59], [5.775, 2.694, 17.806], [9.11, 5.231, 18.319], [9.11, 2.579, 17.295], [2.085, 1.308, 21.859], [9.085, 10.436, 20.392], [0.599, 9.272, 14.34], [2.09, 5.189, 20.392], [2.754, 1.98, 14.496], [9.083, 1.306, 21.865], [7.985, 5.219, 16.086], [5.604, 5.74, 18.164], [3.536, 0.484, 14.896], [2.617, 9.4, 17.082], [9.286, 4.269, 16.789], [8.982, 3.372, 13.276], [10.496, 3.76, 14.484], [1.533, 2.502, 17.133], [0.865, 7.545, 13.065], [7.783, 1.996, 13.788], [10.282, 7.616, 15.344]]}, "structure_after_r2SCAN": {"cell_angstrom": [10.5, 10.5, 27.0], "elements": "O Si O Si O O Si Si O Si O Si O O O O Si O O O O Si Si O O O Si O O O O O Si O O O O Si O O O O Si O O Si Si Si O O O Si O O Si O O O O O O Si Si O O O O O Si Si Si Si O O O O O Hf O Hf O Hf O O O O Hf O O O Hf O O O Hf Hf O O O O O Hf O O O Hf O O O O O Hf Hf Hf Hf Hf Hf O O Hf O O O O Hf Hf O Hf O O Hf O Hf O O O O Hf Hf Hf O O O O Al Mg Al Mg O O O O O", "tags": "110001111000001110101000011001101010100010010100000011001001111111111100121211121111221212211211111221221222122112122122212212122222111122121211111111111", "positions_angstrom": [[1.509, 10.042, 12.667], [7.477, 3.807, 10.521], [5.775, 4.204, 5.335], [0.482, 7.724, 5.978], [7.397, 4.171, 7.345], [2.974, 3.346, 9.555], [5.614, 0.094, 10.542], [2.138, 7.222, 11.972], [6.747, 4.142, 11.922], [7.151, 4.893, 5.898], [1.87, 5.605, 8.214], [2.647, 4.184, 8.224], [4.549, 8.046, 6.236], [10.038, 4.964, 7.21], [6.981, 2.737, 9.434], [7.559, 5.214, 9.735], [6.469, 6.422, 9.575], [0.224, 9.252, 5.434], [7.421, 7.75, 9.636], [6.677, 8.81, 7.349], [4.897, 1.555, 10.318], [1.114, 0.074, 5.886], [10.056, 5.0, 5.578], [2.691, 8.866, 8.139], [0.391, 0.531, 7.255], [1.794, 5.713, 11.438], [3.742, 2.6, 10.753], [0.072, 7.45, 7.554], [1.223, 1.496, 5.105], [10.252, 6.051, 9.758], [0.217, 1.494, 11.77], [8.544, 4.627, 5.074], [2.864, 9.263, 9.71], [0.797, 4.043, 5.098], [2.758, 1.784, 11.725], [3.434, 2.932, 5.39], [6.804, 10.315, 9.45], [5.918, 7.465, 6.867], [4.088, 4.281, 7.488], [10.306, 6.548, 5.096], [3.443, 7.255, 12.923], [8.363, 1.619, 7.44], [0.286, 5.98, 8.234], [0.504, 3.716, 10.362], [2.669, 10.062, 5.94], [3.746, 6.17, 14.114], [9.507, 0.617, 8.062], [7.537, 9.067, 8.695], [5.611, 6.534, 8.159], [2.092, 7.518, 5.926], [8.942, 9.605, 8.167], [4.738, 3.371, 6.292], [8.764, 3.058, 11.185], [9.868, 1.384, 9.417], [7.131, 2.637, 7.829], [1.788, 3.089, 7.352], [9.894, 5.236, 12.386], [5.706, 2.26, 7.062], [6.842, 6.506, 5.93], [5.024, 5.388, 13.477], [4.406, 9.534, 10.154], [10.126, 2.392, 10.593], [5.337, 4.957, 11.97], [5.451, 6.154, 10.836], [4.259, 3.85, 11.607], [2.311, 8.054, 10.625], [6.31, 10.461, 11.982], [1.893, 0.024, 10.081], [1.619, 0.664, 11.57], [0.312, 5.201, 11.036], [1.808, 2.898, 5.714], [3.081, 8.616, 6.574], [2.476, 9.572, 15.048], [2.128, 8.973, 21.829], [9.02, 0.019, 18.12], [5.628, 8.971, 21.825], [4.373, 8.385, 17.447], [0.454, 6.576, 17.733], [9.212, 7.716, 17.708], [3.879, 2.574, 21.391], [3.61, 3.869, 16.495], [3.89, 2.32, 17.707], [7.406, 0.232, 16.044], [4.125, 6.648, 15.558], [3.881, 4.043, 20.0], [7.38, 4.042, 20.009], [7.39, 1.496, 17.726], [2.137, 6.53, 21.773], [1.956, 7.649, 17.271], [0.378, 4.046, 20.012], [7.378, 2.569, 21.396], [8.936, 9.604, 14.192], [5.994, 0.004, 18.205], [9.128, 6.529, 21.78], [3.77, 6.422, 17.549], [0.318, 1.082, 17.666], [3.984, 0.663, 16.583], [5.251, 10.298, 14.564], [2.141, 5.357, 18.259], [2.132, 3.722, 21.821], [7.382, 1.317, 19.809], [5.603, 9.562, 16.533], [3.886, 6.571, 19.815], [0.371, 1.32, 19.814], [0.36, 5.132, 16.272], [5.631, 5.16, 20.297], [0.376, 9.292, 20.015], [7.381, 6.57, 19.818], [2.292, 5.326, 14.267], [3.877, 9.291, 20.008], [9.126, 3.721, 21.829], [0.272, 5.847, 14.259], [1.993, 3.42, 15.336], [3.88, 7.822, 21.402], [8.885, 9.194, 16.369], [0.378, 7.825, 21.408], [9.128, 5.162, 20.305], [1.934, 0.094, 18.255], [5.63, 1.278, 21.761], [7.378, 7.822, 21.405], [3.877, 1.316, 19.809], [0.136, 10.29, 16.083], [7.38, 9.289, 20.011], [5.63, 6.527, 21.774], [7.219, 0.218, 13.797], [0.377, 2.574, 21.399], [7.051, 8.1, 16.405], [5.629, 10.405, 20.292], [0.38, 6.572, 19.823], [9.126, 8.973, 21.833], [2.127, 10.409, 20.298], [5.626, 3.719, 21.822], [7.49, 6.379, 17.494], [5.809, 2.649, 17.716], [9.151, 5.188, 18.225], [9.148, 2.542, 17.196], [2.126, 1.282, 21.766], [9.127, 10.409, 20.299], [0.633, 9.25, 14.282], [2.131, 5.162, 20.299], [2.78, 1.922, 14.426], [9.124, 1.278, 21.772], [8.05, 5.192, 15.984], [5.652, 5.706, 18.073], [3.583, 0.439, 14.824], [2.674, 9.372, 17.012], [9.334, 4.23, 16.706], [8.999, 3.359, 13.249], [10.548, 3.73, 14.394], [1.566, 2.466, 17.032], [0.902, 7.51, 13.017], [7.812, 1.967, 13.729], [10.321, 7.59, 15.296]]}, "run_times": ["melt and quench of 2 cells with the learned potential PET-MAD, 64 runs (153 atoms): 1,910 to 5,342 s each on 4 vCPUs (AMD EPYC, Intel Xeon).", "r²SCAN relaxation, 128 runs (153 atoms): 105 to 599 s each on 16 vCPUs (AMD EPYC, Intel Xeon).", "HSE06 single point, 3 runs (153 atoms): 315 to 392 s each on 16 vCPUs (AMD EPYC)."]}